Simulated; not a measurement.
{"formula": "Tl3UCl7", "space_group": "P1", "property": "magnetic ground state among collinear orders", "method": {"name": "r²SCAN+U (U = 1 eV on uranium)", "program": "dft", "known_error": "On oxides and halides of Ce and uranium we have tested it on only two measured magnets, which are too few to give its error."}, "notes": ["The moments are spins alone, and a site's is that within a sphere whose radius is about 0.4 of its atom's shortest bond.", "The values with spin–orbit coupling rest on a further run, with no atom moved and the spins started along c. All the others leave it out. A small change in an actinide's spin doesn't show that the coupling matters little.", "The moments on uranium are the spins alone, without the orbital moment, which opposes the spin and is usually as large or larger. The real moments on uranium, and their order, may be quite different, or they may vanish.", "In our tests on UO₂, CeO₂ and CeF₃, the gap in r²SCAN+U was about 1 to 3 eV too narrow (against the measured gaps in Chen and Kaltsoyannis, J. Phys. Chem. C 126, 11426, 2022; Lukens et al., Chemical Science, 2023; and Itoh et al., Journal of Luminescence, 2009).", "With spin–orbit coupling a gap in r²SCAN+U is usually too narrow, so it needn't be nearer the real one than the gap without."], "caution": "Some of these results are doubtful; see the notes after them.", "values": {"magnetic_order": "ferromagnetic", "kind_of_order_is_decided_in_this_method": false, "net_moment_μB_per_formula_unit": 2.0, "magnetisation_T": 0.066, "site_moments_μB": {"U": 1.88}, "with_spin_orbit": {"sizes_of_spin_moments_μB": {"U": 1.77}, "net_spin_moment_μB_per_formula_unit": 1.9}, "without_it_on_the_same_k_points": {"sizes_of_spin_moments_μB": {"U": 1.88}, "net_spin_moment_μB_per_formula_unit": 2.0}, "list_of_orders": [{"order": "parallel spins", "energy_meV_per_magnetic_atom": 0}, {"order": "spins opposed in none of the U–U pairs at 7.23 Å and all at 8.27 Å", "energy_meV_per_magnetic_atom": 0.2}, {"order": "spins opposed in half of the U–U pairs at 7.23 Å and all at 8.27 Å", "energy_meV_per_magnetic_atom": 0.2}, {"order": "spins opposed in half of the U–U pairs at 7.23 Å and none at 8.27 Å", "energy_meV_per_magnetic_atom": 0.3}, {"order": "spins opposed in all of the U–U pairs at 7.23 Å and all at 8.27 Å", "energy_meV_per_magnetic_atom": 0.3}]}, "structure": {"cell": {"a": 7.229, "b": 7.236, "c": 8.265, "alpha": 110.21, "beta": 112.94, "gamma": 97.58}, "sites": [["Tl", "1a", 0, 0, 0], ["Tl", "1a", 0.1228, 0.7182, 0.4065], ["Tl", "1a", 0.7077, 0.273, 0.4064], ["U", "1a", 0.4176, 0.44, 0.8517], ["Cl", "1a", 0.051, 0.1132, 0.6819], ["Cl", "1a", 0.1335, 0.6357, 0.7722], ["Cl", "1a", 0.3561, 0.4394, 0.1513], ["Cl", "1a", 0.3659, 0.1347, 0.4916], ["Cl", "1a", 0.5705, 0.6361, 0.6824], ["Cl", "1a", 0.7008, 0.8063, 0.1549], ["Cl", "1a", 0.727, 0.2924, 0.9891]], "relaxed_in": "r²SCAN+U (U = 1 eV on uranium)", "starting_structure": "a calculated one from the Alexandria database"}, "ground_state": {"method": "r²SCAN+U", "program": "dft", "energy_above_hull_meV_per_atom": 21}, "notes_on_the_results": {"notes": ["By their coarse meshes of k-points, the list's energies can be several meV off.", "The crystal's relaxation began in space group Cm with 11 atoms in the primitive cell, and didn't keep that symmetry.", "Started from a learned potential's guess instead, DFT relaxes the crystal into another form, with space group Cm and 33.33 Å³ per atom, which is 9 meV per atom lower, and which the energy above the hull doesn't count. That form is ferromagnetic, with moments of up to 1.88 μB within atomic spheres.", "The magnetic order is undecided, since the lowest states are too close to rank with confidence. One of them has opposed spins and no net moment, and the values are for another. The spins lie 7.2 Å or more apart and hardly couple, so they would be paramagnetic at all but the lowest temperatures.", "This is the lowest state found from nine collinear starts. The list's distances and energies, per U, are from rougher runs with fewer k-points, on the structure relaxed from parallel spins. With the full k-points, and relaxed only where that promised a gain, the best other state lies 0.1 meV per U higher. The gap depends on the order: in r²SCAN+U and on the same k-points, another state, with opposed spins and no net moment, has a gap that is 0.11 eV wider. The list leaves out further states, from +0.3 up.", "The electrons with a U may settle in several states, and this is the lowest that a search found in this cell. The orbitals with a U have less symmetry than the starting structure, and the atoms were free to follow. An order of f orbitals can distort a crystal far more here than it really does."]}}